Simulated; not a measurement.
{"material": "HfCuGe2", "space_group": "P4/nmm (129)", "method": "Plane-wave PAW DFT in our DFT code, on a perfect, fully ordered crystal, which may really be disordered, or stable only at another pressure or temperature. The main method, r²SCAN, relaxed it at 0 K within its space group, and searched its primitive cell for a lower electronic or magnetic state. Its Fermi surface is in r²SCAN, PBEsol, LAK (the meta-GGA of Lebeda, Aschebrock and Kümmel), HSE06 and r²SCAN with spin–orbit coupling, all from that structure and any moments, with no further search. Spin–orbit coupling is left out unless it's named. The interpolated bands were cut into sheets at a row of energies, for a thermal mean at 295 K, and Chambers's formula was summed over the electrons' semiclassical orbits on them, without magnetic breakdown. Except in any section on phonons, the scattering isn't calculated. Every state is assumed to have either the same mean free path λ or the same relaxation time, whose size then cancels from the weak-field Hall coefficient. In r²SCAN with spin–orbit coupling the sheets are the program's coarser ones, since the run with the usual ones failed. The Hall tensors for assumed scattering in r²SCAN with spin–orbit coupling, at 295 K, and any bands' parts of them, come instead from further runs, in which our own code summed the weak-field limit of Chambers's formula over the sheets' triangles, with no orbits. Those sheets were cut at the usual accuracy, though in r²SCAN with spin–orbit coupling without the program's optional refinement.", "definitions": "The Hall tensor R is that of E = (R B) × J, and is negative for electrons. Its mean is a third of its trace. The Hall density is 1/|eR|, from that mean, and counts the carriers only for a single round pocket. ρλ is the resistivity times an equal path, and its mean is that of the mean conductivity. The Hall mobility is the size of the mean R over the mean resistivity, so in an anisotropic metal it mixes directions. It's left out where the anisotropy is extreme, or puts it above the mobility for every choice of axes. The ballistic conductance is per area of the named plane. x lies along a, y in the plane of a and b, and z at right angles to both.", "tests": "Our tests, as shares of a Hall tensor's largest component (or of 0.5e-10 m³/C, if that is more), for assumed scattering: in the main method, finer meshes and sheets moved about 4,000 metals' tensors at 0 K by a median 0.3%, about one in 100 by over 10%, and the worst by 56%. Our own sum over the triangles stands in for the orbits where the usual sheets failed, where ρλ differs over tenfold between directions, or where the tensors at 0 and 295 K lie very far apart. In PBEsol, VASP with BoltzTraP2 repeated 131 cells of up to 8 atoms within a median 2.5% for equal paths and 5% for equal times, though a tenth were over about 20% off, and the worst 73%. The finer settings moved the mean transverse magnetoresistance at 100 T nm by a median 0.3% of itself and up to 20%, where it's over 0.001%. HSE06's k-mesh is twice as coarse as the others', and neither it nor the phonons' meshes were tested.", "lab_check": "Our Hall coefficients missed their lab check, which was fixed beforehand for equal paths. In 15 nonmagnetic compounds at room temperature, two of them silicides and none an aluminide, the main method's differed from the measured ones by a median 59%, with one sign wrong, and 5 of 14 elements' signs were wrong too. For equal times the compounds' differed by 57%, with no sign wrong. With the phonons' own scattering they differed by 39%, with no sign wrong, in the 14 that gave a value. Most of the measurements are of films or were read off figures, and three doubtful ones were left out. Other studies of three of our worst misses, which we looked for only afterwards, differ from those used by up to tenfold and lie nearer to ours, so these figures may overstate our errors up to twofold.", "doubts": ["Some of these results are doubtful; see the notes after them."], "with_the_phonons'_scattering": {"method": "The linearised Boltzmann equation was solved at 295 K, at each functional's own 0 K lattice and without spin–orbit coupling, with harmonic phonons and their couplings from density-functional perturbation theory. It leaves out thermal expansion, anharmonicity, defects and all other scattering. The mean free path is ρλ over the resistivity, averaged over three axes.", "by_method": {"r²SCAN": {"Hall_coefficient_1e-10_m3_C": {"field along a": 4.18, "field along c": 0.328, "mean": 2.9}, "resistivity_uohm_cm": {"along a": 17.7, "along c": 36.0, "mean": 21.3}, "mean_free_path_nm": 6.35, "Hall_mobility_cm2_V_s": 14.0, "cell_lengths_A": [3.767, 3.767, 9.09]}}, "the_resistivity's_lab_check": "This method missed its lab check. At room temperature the main method differed from the measured phonon-limited resistivities of 10 compounds by a factor of 1.6 on average (7 too low). Studies of one compound can differ by 70%. It differed from 16 less certain values, most of which include defects' resistance, by a factor of 1.9 on average (15 too low)."}, "Hall_coefficient_at_295_K_for_assumed_scattering_1e-10_m3_C": {"r²SCAN": {"equal_mean_free_paths": {"field along a": 5.64, "field along c": 2.13, "mean": 4.47}, "equal_relaxation_times": {"field along a": 4.17, "field along c": 0.278, "mean": 2.88}}, "PBEsol": {"equal_mean_free_paths": {"field along a": 6.07, "field along c": 2.07, "mean": 4.74}, "equal_relaxation_times": {"field along a": 4.24, "field along c": 0.024, "mean": 2.83}}, "LAK": {"equal_mean_free_paths": {"field along a": 5.89, "field along c": 1.96, "mean": 4.58}, "equal_relaxation_times": {"field along a": 4.3, "field along c": 0.294, "mean": 2.97}}, "HSE06": {"equal_mean_free_paths": {"field along a": 5.24, "field along c": 2.11, "mean": 4.19}, "equal_relaxation_times": {"field along a": 3.63, "field along c": 0.458, "mean": 2.58}}, "r²SCAN with spin–orbit coupling": {"equal_mean_free_paths": {"field along a": 5.39, "field along c": 1.68, "mean": 4.15}, "equal_relaxation_times": {"field along a": 3.9, "field along c": -0.095, "mean": 2.56}}}, "its_mean_for_equal_paths": {"sign": "All 5 methods with a value have it positive, though they share that assumption.", "range_across_methods_1e-10_m3_C": 0.59, "as_percent_of_their_mean_size": 13.0}, "from_that_mean": {"r²SCAN": {"sign": "as of holes", "Hall_density_1e22_per_cm3": 1.4, "Hall_density_per_atom": 0.225, "Hall_mobility_for_each_nm_of_path_cm2_V_s": 3.25}, "PBEsol": {"sign": "as of holes", "Hall_density_1e22_per_cm3": 1.32, "Hall_density_per_atom": 0.212, "Hall_mobility_for_each_nm_of_path_cm2_V_s": 3.39}, "LAK": {"sign": "as of holes", "Hall_density_1e22_per_cm3": 1.36, "Hall_density_per_atom": 0.219, "Hall_mobility_for_each_nm_of_path_cm2_V_s": 3.33}, "HSE06": {"sign": "as of holes", "Hall_density_1e22_per_cm3": 1.49, "Hall_density_per_atom": 0.24, "Hall_mobility_for_each_nm_of_path_cm2_V_s": 3.06}, "r²SCAN with spin–orbit coupling": {"sign": "as of holes", "Hall_density_1e22_per_cm3": 1.5, "Hall_density_per_atom": 0.242, "Hall_mobility_for_each_nm_of_path_cm2_V_s": 2.95}}, "by_band_in_r²SCAN_for_equal_paths": {"about": "The bands near the Fermi level, upwards in energy, but for those with next to no part. Two that a screw axis sticks together on a face of the zone count as one.", "bands": [{"percent_of_the_conductivity": 14.1, "part_of_the_mean_Hall_coefficient_1e-10_m3_C": 3.24}, {"percent_of_the_conductivity": 85.9, "part_of_the_mean_Hall_coefficient_1e-10_m3_C": 1.23}]}, "magnetoresistance": {"about": "The rise of the resistivity in a field, in % and to no finer than 0.001, for equal paths. It depends only on the field times the path. A mean is over fields and currents along x, y and z. These values have no lab check.", "transverse_mean": {"r²SCAN": {"100 T nm": 2.0, "1000 T nm": 56.0}, "PBEsol": {"100 T nm": 2.0, "1000 T nm": 58.0}, "LAK": {"100 T nm": 2.0, "1000 T nm": 57.0}, "HSE06": {"100 T nm": 1.9, "1000 T nm": 55.0}, "r²SCAN with spin–orbit coupling": {"100 T nm": 2.1, "1000 T nm": 62.0}}, "longitudinal_mean": {"r²SCAN": {"100 T nm": 1.3, "1000 T nm": 30.0}, "PBEsol": {"100 T nm": 1.3, "1000 T nm": 28.0}, "LAK": {"100 T nm": 1.3, "1000 T nm": 30.0}, "HSE06": {"100 T nm": 1.2, "1000 T nm": 30.0}, "r²SCAN with spin–orbit coupling": {"100 T nm": 1.2, "1000 T nm": 30.0}}, "in_r²SCAN_at_100_T_nm": {"field along x": {"current along x": 1.3, "current along y": 1.5, "current along z": 2.6}, "field along y": {"current along x": 1.5, "current along y": 1.3, "current along z": 2.6}, "field along z": {"current along x": 1.9, "current along y": 1.9, "current along z": 1.3}}}, "Fermi_surface": {"r²SCAN": {"rho_lambda_1e-16_ohm_m2": {"along a": 11.8, "along c": 20.7, "mean": 13.8}, "mean_speed_1e5_m_s": 6.71, "ballistic_conductance_1e15_S_m2": {"(001)": 0.412, "(100)": 0.616, "(110)": 0.563, "(101)": 0.597, "(111)": 0.561}}, "PBEsol": {"rho_lambda_1e-16_ohm_m2": {"along a": 12.1, "along c": 20.4, "mean": 14.0}, "mean_speed_1e5_m_s": 6.25, "ballistic_conductance_1e15_S_m2": {"(001)": 0.415, "(100)": 0.602, "(110)": 0.551, "(101)": 0.584, "(111)": 0.549}}, "LAK": {"rho_lambda_1e-16_ohm_m2": {"along a": 11.9, "along c": 20.3, "mean": 13.8}, "mean_speed_1e5_m_s": 6.82, "ballistic_conductance_1e15_S_m2": {"(001)": 0.416, "(100)": 0.613, "(110)": 0.559, "(101)": 0.594, "(111)": 0.558}}, "HSE06": {"rho_lambda_1e-16_ohm_m2": {"along a": 11.6, "along c": 21.2, "mean": 13.7}, "mean_speed_1e5_m_s": 7.91, "ballistic_conductance_1e15_S_m2": {"(001)": 0.404, "(100)": 0.621, "(110)": 0.566, "(101)": 0.602, "(111)": 0.564}}, "r²SCAN with spin–orbit coupling": {"rho_lambda_1e-16_ohm_m2": {"along a": 12.1, "along c": 20.7, "mean": 14.1}, "mean_speed_1e5_m_s": 6.59, "ballistic_conductance_1e15_S_m2": {"(001)": 0.405, "(100)": 0.598, "(110)": 0.548, "(101)": 0.581, "(111)": 0.546}}}, "at_0_K": {"Hall_coefficient_1e-10_m3_C": {"r²SCAN": {"equal_mean_free_paths": {"field along a": 5.47, "field along c": 2.1, "mean": 4.35}, "equal_relaxation_times": {"field along a": 4.18, "field along c": 0.277, "mean": 2.88}}}, "largest_change_of_a_component_with_finer_meshes_and_sheets_in_r²SCAN": {"equal_mean_free_paths": {"1e-10_m3_C": 0.011, "percent_of_the_largest_component": 0.2}, "equal_relaxation_times": {"1e-10_m3_C": 0.01, "percent_of_the_largest_component": 0.2}}}, "copper_calculated_likewise": {"Hall_coefficient_at_295_K_1e-10_m3_C": {"with_the_phonons'_scattering": {"r²SCAN": -0.399, "PBEsol": -0.389, "RPBE": -0.477}, "equal_mean_free_paths": {"r²SCAN": -0.357, "PBEsol": -0.358, "LAK": -0.35, "HSE06": -0.375}, "equal_relaxation_times": {"r²SCAN": -0.452, "PBEsol": -0.453, "LAK": -0.444, "HSE06": -0.472}}, "transverse_magnetoresistance_at_100_T_nm_percent": {"r²SCAN": 0.027, "PBEsol": 0.027, "LAK": 0.027, "HSE06": 0.028}}, "structure_in_r²SCAN": {"conventional_cell": {"lengths_A": [3.7667, 3.7667, 9.0904], "angles_deg": [90.0, 90.0, 90.0]}, "primitive_vectors_A": [[3.7667, 0.0, 0.0], [0.0, 3.7667, 0.0], [0.0, 0.0, 9.0904]], "fractional_sites": [["Hf", 0.5, 0.0, 0.2628], ["Hf", 0.0, 0.5, 0.7372], ["Cu", 0.0, 0.0, 0.0], ["Cu", 0.5, 0.5, 0.0], ["Ge", 0.0, 0.0, 0.5], ["Ge", 0.5, 0.5, 0.5], ["Ge", 0.5, 0.0, 0.8257], ["Ge", 0.0, 0.5, 0.1743]]}, "notes_on_the_results": {"doubts": ["In HSE06 the program warned of a possible lower state, with a gap or unpaired spins, though true metals can get that warning too. None was searched for."]}, "run_times": ["r²SCAN relaxation of the crystal, with a search for lower electronic states, in our DFT code (8 atoms): 339 s on 32 vCPUs (Intel Xeon).", "r²SCAN Fermi sheets at 295 K, with their orbits in a magnetic field, in our DFT code (8 atoms): 152 s on 16 vCPUs (AMD EPYC).", "r²SCAN Fermi sheets at 0 K, with their orbits in a magnetic field, in our DFT code, 2 runs (8 atoms): 37 to 41 s each on 16 vCPUs (AMD EPYC 9755, AMD EPYC 9R45).", "PBEsol Fermi sheets at 295 K, with their orbits in a magnetic field, in our DFT code (8 atoms): 197 s on 16 vCPUs (AMD EPYC).", "LAK Fermi sheets at 295 K, with their orbits in a magnetic field, in our DFT code (8 atoms): 100 s on 16 vCPUs (AMD EPYC 9R45).", "HSE06 Fermi sheets at 295 K, with their orbits in a magnetic field, in our DFT code (8 atoms): 385 s on 16 vCPUs (Intel Xeon).", "r²SCAN with spin–orbit coupling Fermi sheets at 295 K, with their orbits in a magnetic field, in our DFT code, in which at least one calculation stopped for want of memory: 298 s on 16 vCPUs (Intel Xeon).", "r²SCAN with spin–orbit coupling Fermi sheets at 295 K, with their orbits in a magnetic field, in our DFT code (8 atoms): 101 s on 16 vCPUs (Intel Xeon).", "r²SCAN phonons and their Hall coefficient, in our DFT code (8 atoms): 5,140 s on 32 vCPUs (Intel Xeon).", "r²SCAN with spin–orbit coupling Fermi sheets at 295 K, for the sum over their triangles, in our DFT code (8 atoms): 141 s on 16 vCPUs (Intel Xeon)."]}